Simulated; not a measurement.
{"formula": "Ru2B3", "space_group": "P6_3/mmc", "property": "electric field gradients and quadrupole couplings", "method": {"name": "r²SCAN", "program": "dft", "known_error": "In our tests on 74 crystals, 83 quadrupole couplings of various elements lay typically 10% from the measured ones, and within 25% four times in five, though small ones can be far off."}, "notes": ["The gradients are for atoms at rest. Vzz is the tensor's principal value of largest size. A coupling is the size of eQVzz/h, for the isotope's tabulated quadrupole moment Q (Stone, IAEA, INDC(NDS)-0833, 2021). A site's number counts its element's sites in the structure's order."], "caution": "Some of these results are doubtful; see the notes after them.", "structure": {"cell": {"a": 2.907, "c": 12.769}, "sites": [["Ru", "4f", "1/3", "2/3", 0.64], ["B", "2c", "1/3", "2/3", 0.25], ["B", "4f", "1/3", "2/3", 0.0307]], "relaxed_in": "r²SCAN", "starting_structure": "a measured one from the Crystallography Open Database"}, "values": {"sites": {"Ru": {"Vzz_1e21_V_per_m2": -3.32, "asymmetry": 0.0, "isotope": "101Ru", "quadrupole_coupling_size_MHz": 37.0, "highest_NQR_line_MHz": 11.1}, "B1": {"Vzz_1e21_V_per_m2": 0.03}, "B2": {"Vzz_1e21_V_per_m2": -0.63, "asymmetry": 0.0, "Vzz_axis": "along c", "isotope": "11B", "quadrupole_coupling_size_MHz": 0.614, "highest_NQR_line_MHz": 0.307}}}, "ground_state": {"method": "r²SCAN", "program": "dft", "energy_above_hull_meV_per_atom": 0, "magnetic_order": "none"}, "notes_on_the_results": {"notes": ["At B1, a coarser mesh of k-points changes the gradient by 22%.", "By Löwdin's projections, B1's p orbital along the axis of Vzz holds 0.81 electrons, and the two across it 0.80 each on average; B2's p orbital along the axis of Vzz holds 0.91 electrons, and the two across it 0.77 each on average. These counts move charge from anions to cations, so they compare only between sites with like neighbours, and to about 0.03 electron. So small an imbalance says little about the gradient.", "At Ru, a coarser mesh of k-points may change the gradient by up to a quarter, or by 0.04 × 10²¹ V/m² where it is small.", "At B1 the asymmetry comes out as 0.00, with Vzz along c, and 11B's coupling and highest NQR line as 0.027 and 0.013 MHz. Only Vzz is given as a value, and it shows only that the gradient is near zero, since in a metal so small a one may be mostly the k-mesh's noise."]}, "run_times": {"this_property": ["r²SCAN single point with electric field gradients (10 atoms, 5,488 k-points): 4 s on 16 vCPUs (AMD EPYC).", "r²SCAN single point with electric field gradients (10 atoms, 2,420 k-points): 20 s on 4 vCPUs (Intel Xeon).", "r²SCAN single point (10 atoms, 1,156 k-points): 29 s on 4 vCPUs (Intel Xeon).", "Together these used 4.3 vCPU-minutes."]}}